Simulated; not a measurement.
{"formula": "BaMnMoO6", "space_group": "P312", "property": "dielectric response", "method": {"name": "r²SCAN+U (U = 1.7 eV on Mn and 2.7 eV on Mo) finite displacements for the vibrations and the Born charges, by forces and Berry phases, and HSE06 perturbation theory for the electronic permittivity, at 0 K, in its magnetic order", "program": "dft", "known_error": "In our tests of this method on magnetic insulators in which HSE06 gave a value, most of them with a U, the electronic permittivity was typically 5% from the measured one (12 crystals, whose mean errors reached 10%), and the static one typically 7% (15, many measured at room temperature, whose mean errors reached 21%)."}, "notes": ["Perturbation theory here doesn't take r²SCAN with spin, so the electronic permittivity is HSE06's, on the same structure.", "The indices and the reflectance, at normal incidence, hold well below the gap and above the vibrations, and the polarisability is by Clausius and Mossotti's relation. A single permittivity is a mean over directions, and the single index and the reflectance follow from the mean electronic permittivity. The principal indices are listed lowest first, and the birefringence is their spread.", "Tensors have x along a and y in the plane of a and b, and a Born tensor is that of the atom at its site's listed position, with a row for each direction of the field.", "The listed frequencies are harmonic, at Γ and transverse, with each degenerate set given once. Stability away from Γ wasn't calculated.", "The remaining notes are on the crystal's structure and ground state.", "In our tests on oxides, the gap in r²SCAN with a U missed measured ones by 0.5 eV on average, and was about as often too wide as too narrow.", "r²SCAN+U can choose the wrong magnetic order, or give one to a crystal that really has none."], "caution": "Some of these results are doubtful; see the notes after them.", "structure": {"cell": {"a": 5.116, "c": 5.709}, "sites": [["Ba", "1a", 0, 0, 0], ["Mn", "1d", "1/3", "2/3", 0.5], ["Mo", "1f", "2/3", "1/3", 0.5], ["O", "6l", 0.002, 0.3957, 0.311]], "relaxed_in": "r²SCAN+U (U = 1.7 eV on Mn and 2.7 eV on Mo)", "starting_structure": "a calculated one from the Alexandria database"}, "values": {"static_permittivity": null, "electronic_permittivity": 4.59, "ionic_permittivity": null, "refractive_index": 2.14, "principal_refractive_indices": [1.827, 2.283, 2.283], "birefringence": 0.456, "reflectance_below_the_gap": 0.132, "electronic_polarisability_Å3_per_formula_unit": 16.8, "static_permittivity_tensor": null, "electronic_permittivity_tensor": [[5.21, 0, 0], [0, 5.21, 0], [0, 0, 3.34]], "born_charges_e": [{"site": "Ba", "mean": 3.03, "tensor": [[2.6, 0, 0], [0, 2.6, 0], [0, 0, 3.9]]}, {"site": "Mn", "mean": 4.0, "tensor": [[5.25, 0, 0], [0, 5.25, 0], [0, 0, 1.5]]}, {"site": "Mo", "mean": 6.77, "tensor": [[8.25, 0, 0], [0, 8.25, 0], [0, 0, 3.8]]}, {"site": "O", "mean": -2.3, "tensor": [[-3.4, -0.89, 0.67], [-1.29, -1.96, -0.39], [0.51, -0.39, -1.53]]}], "infrared_active_frequencies_cm-1": [20, 92, 141, 178, 248, 310, 369, 442, 493, 514, 541, 603, 647], "permittivity_that_each_adds": null, "other_optical_frequencies_cm-1": [255, 643, 768], "highest_polar_longitudinal_frequency_cm-1": 744}, "ground_state": {"method": "r²SCAN+U", "program": "dft", "energy_above_hull_meV_per_atom": 80, "magnetic_order": "ferromagnetic", "kind_of_order_is_decided_in_this_method": false}, "notes_on_the_results": {"notes": ["The static permittivity is too unsure to count as a result. A polar vibration, at 20 cm⁻¹, is too near zero to tell whether the crystal would distort, since for such a vibration a real frequency under 24 cm⁻¹ can't be told from an imaginary one. As calculated, the static permittivity would be 20.3 in the plane of a and b and 175 along c, with a mean of 72.0. The polar vibrations' mean frequency, weighted by what each adds and taken over inverse squares, is only roughly 22 cm⁻¹.", "The lowest optical vibration's kinetic energy is 34% Mn, 34% O, 18% Ba and 14% Mo, and the highest one's 100% O.", "For comparison, the crystal was relaxed again and calculated wholly in PBEsol, with a U of 3.9 eV on Mn and 4.38 eV on Mo. Its volume there is 1.3% smaller. Its gap on the k-mesh is then 2.02 eV. That gives a mean electronic permittivity of 5.30 and a static one of 27.1, with the lowest vibration at 47 cm⁻¹. That relaxation, and any run in PBEsol with phonons or Berry phases, count in this record's times, but not in its values.", "The remaining notes are on the crystal's structure and ground state.", "The magnetic order is undecided, since the lowest states are too close to rank with confidence.", "The gap depends on the order: in r²SCAN+U and on the same k-points, another state, with opposed spins and no net moment, has a gap that is 0.08 eV wider."]}, "run_times": {"this_property": ["r²SCAN+U finite-difference Γ-point phonons with their ground state (9 atoms, 150 k-points, spin-polarised): 65 s on 16 vCPUs (Intel Xeon).", "r²SCAN+U single point with Berry-phase polarisation (9 atoms, 180 k-points, spin-polarised): 17 s on 4 vCPUs (Intel Xeon).", "r²SCAN+U single point with Berry-phase polarisation, 9 runs (9 atoms, 180 k-points, spin-polarised): 8 to 20 s each on 16 vCPUs, summing to 1.7 min.", "HSE06 single point (9 atoms, 48 k-points, spin-polarised): 19 s on 16 vCPUs (Intel Xeon).", "HSE06 DFPT permittivity and Born charges with their ground state (9 atoms, 48 k-points, further k-points of its own for the field's response, spin-polarised): 1.7 min on 16 vCPUs (Intel Xeon).", "PBEsol+U single point, 2 runs (9 atoms, spin-polarised): 10 s (81 k-points) and 21 s (448 k-points) on 4 vCPUs (AMD EPYC).", "PBEsol+U relaxation (9 atoms, 81 k-points, spin-polarised, 6 steps): 16 s on 4 vCPUs (AMD EPYC).", "PBEsol+U single point with band energies, 3 runs (9 atoms, 448 k-points, spin-polarised): from 26 s (bands at 25 k-points) to 35 s (bands at 66 k-points) on 4 vCPUs (AMD EPYC), summing to 92 s.", "PBEsol+U DFPT Γ-point phonons, permittivity and Born charges with their ground state (9 atoms, 150 k-points, further k-points of its own for the field's response, spin-polarised): 32 s on 16 vCPUs (AMD EPYC).", "PBEsol+U DFPT Γ-point phonons with their ground state (9 atoms, 648 k-points, spin-polarised): 60 s on 16 vCPUs (AMD EPYC).", "Together these used 1.9 vCPU-hours."]}}